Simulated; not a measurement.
{"material": "amorphous Al₀.₆Si₀.₄O₁.₂₄N₀.₃₁ on 4H-SiC", "family": "amorphous insulators on GaN and silicon carbide", "design": {"channel": "4H-SiC", "host": "Al", "guest": "Si", "share": 0.4, "nitrogen": 0.2}, "what": "one periodic stack of amorphous Al₀.₆Si₀.₄O₁.₂₄N₀.₃₁ and 4H-SiC(0001), with two interfaces", "formula": "Al27C120H24N15O66Si138", "method": "Quenched from the melt with the learned potential PET-MAD, and partly relaxed in r²SCAN with the channel's inner planes held. The barriers use this stack's line-up, HSE06 edges for the channel, and dielectric-dependent PBE0 edges for the vibrating glass. The channel is two mirrored halves, whose backs are capped with hydrogen and face each other across a gap.", "check_against_measurements": {"summary": "Barriers for holes were compared with 18 photoemission values from three groups, mostly of simple oxides on GaN. A change of insulator within one group's values was 0.63 eV off, against 1.03 eV for predicting no change, but among the metal oxides alone it was hardly better than predicting no change. Barriers for electrons failed the same check (1.6 eV off, no better than no change), and oxynitrides, the interface's own dipole and the other properties are unchecked.", "properties": {"barrier for holes": {"bar": "missed, with an error in a change of 0.63 eV, where 0.5 was allowed and predicting no change gives 1.03", "least_change_taken_as_resolved": "0.65 eV"}}, "failed": {"barrier for electrons": "an error in a change of 1.63 eV, against a bar of 0.50 and 1.60 for predicting no change"}}, "known_limit": "Against 12 measured cases on GaN and SiC, ten of this method's conduction edges were within about 0.8 eV, as often high as low. MgO's was about 3 eV too low, and that of an oxide of Al and Ti 1.5 eV too high. So a change in the barrier for electrons between insulators was no better than predicting none.", "caveats": ["By our own rule, a cell is partly crystallised if its cations' strongest Bragg peak is over half a perfect crystal's. Glassy ones have 0.15 to 0.4 of it, and some lie between.", "The hybrid's gaps of these glasses can miss those of real films by about 2 eV either way. Silica's is 9.9 eV against a measured 8.9 (Afanas'ev and Stesmans, 2000), and MgO's barriers on GaN are 2.3 eV for holes and 0.1 for electrons, against a measured 1.2 and 2.8 (Supardan and colleagues, 2019)."], "against_photoemission": "This very pair wasn't compared. In the check's Al₂O₃ on 4H-SiC, the insulator's conduction edge over the channel's valence edge is 0.82 eV below one group's measured value, and the barrier for holes is 0.71 eV above one group's measured value. Nitrogen moves the valence edge, and this design may miss by another amount.", "quench_ps": 13.8, "partly_crystallised": false, "strongest_bragg_peak_of_the_cations": 0.195, "barriers_ev": {"electrons": 1.763, "holes": 1.773}, "r2scan_gap_at_one_k_point_ev": 1.981, "largest_force_left_ev_angstrom": 0.101, "structure_from_learned_potential": {"lattice_angstrom": [[9.228, 5.328, 0.0], [-9.228, 5.328, 0.0], [0.0, 0.0, 45.076]], "sites_fractional": [["Si", 0.9991, 0.501, 0.6071], ["Si", 0.1664, 0.8343, 0.6055], ["Si", 0.0002, 0.9995, 0.6065], ["Si", 0.165, 0.3338, 0.6075], ["Si", 0.3333, 0.6722, 0.6066], ["Si", 0.3321, 0.1763, 0.6101], ["Si", 0.5043, 0.5051, 0.6071], ["Si", 0.6657, 0.8332, 0.6092], ["Si", 0.5104, 0.0095, 0.6111], ["Si", 0.6631, 0.3364, 0.6059], ["Si", 0.833, 0.6672, 0.6072], ["Si", 0.8385, 0.1733, 0.6086], ["C", 0.1656, 0.6683, 0.5926], ["C", 0.3376, 0.0064, 0.5976], ["C", 0.1664, 0.1684, 0.5939], ["C", 0.3342, 0.5033, 0.5951], ["C", 0.5017, 0.8395, 0.5951], ["C", 0.4966, 0.3351, 0.5927], ["C", 0.6684, 0.6702, 0.5936], ["C", 0.833, 0.0025, 0.5952], ["C", 0.6701, 0.1708, 0.5945], ["C", 0.8327, 0.5007, 0.5936], ["C", 0.0009, 0.8338, 0.5925], ["C", 0.0019, 0.3366, 0.5935], ["Si", 0.166, 0.6666, 0.5513], ["Si", 0.3349, 0.0019, 0.553], ["Si", 0.1671, 0.1671, 0.552], ["Si", 0.3334, 0.5004, 0.5523], ["Si", 0.5006, 0.8352, 0.5526], ["Si", 0.4988, 0.3333, 0.5516], ["Si", 0.6669, 0.6673, 0.552], ["Si", 0.8329, 0.0004, 0.5526], ["Si", 0.6671, 0.1667, 0.5523], ["Si", 0.8332, 0.5001, 0.5518], ["Si", 0.9999, 0.8331, 0.5513], ["Si", 0.0001, 0.3335, 0.5518], ["C", 0.1667, 0.5, 0.5383], ["C", 0.3333, 0.8333, 0.5383], ["C", 0.1667, 1.0, 0.5383], ["C", 0.3333, 0.3333, 0.5383], ["C", 0.5, 0.6667, 0.5383], ["C", 0.5, 0.1667, 0.5383], ["C", 0.6667, 0.5, 0.5383], ["C", 0.8333, 0.8333, 0.5383], ["C", 0.6667, 1.0, 0.5383], ["C", 0.8333, 0.3333, 0.5383], ["C", 0.0, 0.6667, 0.5383], ["C", 0.0, 0.1667, 0.5383], ["Si", 0.1667, 0.5, 0.4962], ["Si", 0.3333, 0.8333, 0.4962], ["Si", 0.1667, 1.0, 0.4962], ["Si", 0.3333, 0.3333, 0.4962], ["Si", 0.5, 0.6667, 0.4962], ["Si", 0.5, 0.1667, 0.4962], ["Si", 0.6667, 0.5, 0.4962], ["Si", 0.8333, 0.8333, 0.4962], ["Si", 0.6667, 1.0, 0.4962], ["Si", 0.8333, 0.3333, 0.4962], ["Si", 0.0, 0.6667, 0.4962], ["Si", 0.0, 0.1667, 0.4962], ["C", 0.1667, 0.6667, 0.4822], ["C", 0.3333, 0.0, 0.4822], ["C", 0.1667, 0.1667, 0.4822], ["C", 0.3333, 0.5, 0.4822], ["C", 0.5, 0.8333, 0.4822], ["C", 0.5, 0.3333, 0.4822], ["C", 0.6667, 0.6667, 0.4822], ["C", 0.8333, 0.0, 0.4822], ["C", 0.6667, 0.1667, 0.4822], ["C", 0.8333, 0.5, 0.4822], ["C", 0.0, 0.8333, 0.4822], ["C", 0.0, 0.3333, 0.4822], ["Si", 0.1667, 0.6667, 0.4404], ["Si", 0.3333, 0.0, 0.4404], ["Si", 0.1667, 0.1667, 0.4404], ["Si", 0.3333, 0.5, 0.4404], ["Si", 0.5, 0.8333, 0.4404], ["Si", 0.5, 0.3333, 0.4404], ["Si", 0.6667, 0.6667, 0.4404], ["Si", 0.8333, 0.0, 0.4404], ["Si", 0.6667, 0.1667, 0.4404], ["Si", 0.8333, 0.5, 0.4404], ["Si", 0.0, 0.8333, 0.4404], ["Si", 0.0, 0.3333, 0.4404], ["C", 1.0, 0.5, 0.4265], ["C", 0.1667, 0.8333, 0.4265], ["C", 0.0, 0.0, 0.4265], ["C", 0.1667, 0.3333, 0.4265], ["C", 0.3333, 0.6667, 0.4265], ["C", 0.3333, 0.1667, 0.4265], ["C", 0.5, 0.5, 0.4265], ["C", 0.6667, 0.8333, 0.4265], ["C", 0.5, 1.0, 0.4265], ["C", 0.6667, 0.3333, 0.4265], ["C", 0.8333, 0.6667, 0.4265], ["C", 0.8333, 0.1667, 0.4265], ["Si", 1.0, 0.5, 0.3845], ["Si", 0.1667, 0.8333, 0.3845], ["Si", 0.0, 0.0, 0.3845], ["Si", 0.1667, 0.3333, 0.3845], ["Si", 0.3333, 0.6667, 0.3845], ["Si", 0.3333, 0.1667, 0.3845], ["Si", 0.5, 0.5, 0.3845], ["Si", 0.6667, 0.8333, 0.3845], ["Si", 0.5, 1.0, 0.3845], ["Si", 0.6667, 0.3333, 0.3845], ["Si", 0.8333, 0.6667, 0.3845], ["Si", 0.8333, 0.1667, 0.3845], ["C", 0.1667, 0.6667, 0.3705], ["C", 0.3333, 0.0, 0.3705], ["C", 0.1667, 0.1667, 0.3705], ["C", 0.3333, 0.5, 0.3705], ["C", 0.5, 0.8333, 0.3705], ["C", 0.5, 0.3333, 0.3705], ["C", 0.6667, 0.6667, 0.3705], ["C", 0.8333, 0.0, 0.3705], ["C", 0.6667, 0.1667, 0.3705], ["C", 0.8333, 0.5, 0.3705], ["C", 0.0, 0.8333, 0.3705], ["C", 0.0, 0.3333, 0.3705], ["H", 0.1667, 0.6667, 0.3468], ["H", 0.3333, 0.0, 0.3468], ["H", 0.1667, 0.1667, 0.3468], ["H", 0.3333, 0.5, 0.3468], ["H", 0.5, 0.8333, 0.3468], ["H", 0.5, 0.3333, 0.3468], ["H", 0.6667, 0.6667, 0.3468], ["H", 0.8333, 0.0, 0.3468], ["H", 0.6667, 0.1667, 0.3468], ["H", 0.8333, 0.5, 0.3468], ["H", 0.0, 0.8333, 0.3468], ["H", 0.0, 0.3333, 0.3468], ["Si", 0.0026, 0.5024, 0.9999], ["Si", 0.1706, 0.8354, 0.001], ["Si", 0.0052, 0.0032, 0.0002], ["Si", 0.1651, 0.3323, 0.0012], ["Si", 0.3348, 0.6661, 0.9996], ["Si", 0.3341, 0.1703, 0.0001], ["Si", 0.4935, 0.4949, 0.9969], ["Si", 0.6583, 0.8279, 0.9978], ["Si", 0.4978, 0.0004, 0.0001], ["Si", 0.666, 0.3293, 0.9974], ["Si", 0.8302, 0.666, 0.9993], ["Si", 0.8314, 0.1677, 0.0005], ["C", 0.1682, 0.6674, 0.0137], ["C", 0.3338, 0.002, 0.0141], ["C", 0.1666, 0.1672, 0.0153], ["C", 0.3328, 0.5005, 0.0141], ["C", 0.4976, 0.8339, 0.0137], ["C", 0.503, 0.3355, 0.0131], ["C", 0.662, 0.6634, 0.0123], ["C", 0.8319, 0.998, 0.0115], ["C", 0.6649, 0.1646, 0.0141], ["C", 0.8329, 0.499, 0.0122], ["C", 0.0007, 0.8331, 0.014], ["C", 0.9979, 0.3342, 0.0141], ["Si", 0.167, 0.6666, 0.0559], ["Si", 0.3336, 0.0006, 0.056], ["Si", 0.1668, 0.1667, 0.0563], ["Si", 0.334, 0.5004, 0.0557], ["Si", 0.4997, 0.8333, 0.0557], ["Si", 0.501, 0.3345, 0.0551], ["Si", 0.6651, 0.6654, 0.0549], ["Si", 0.8328, 0.9992, 0.0551], ["Si", 0.666, 0.1663, 0.0558], ["Si", 0.8328, 0.4995, 0.0551], ["Si", 0.0002, 0.8334, 0.0559], ["Si", 0.9996, 0.3337, 0.056], ["C", 0.1667, 0.5, 0.0697], ["C", 0.3333, 0.8333, 0.0697], ["C", 0.1667, 1.0, 0.0697], ["C", 0.3333, 0.3333, 0.0697], ["C", 0.5, 0.6667, 0.0697], ["C", 0.5, 0.1667, 0.0697], ["C", 0.6667, 0.5, 0.0697], ["C", 0.8333, 0.8333, 0.0697], ["C", 0.6667, 1.0, 0.0697], ["C", 0.8333, 0.3333, 0.0697], ["C", 0.0, 0.6667, 0.0697], ["C", 0.0, 0.1667, 0.0697], ["Si", 0.1667, 0.5, 0.1117], ["Si", 0.3333, 0.8333, 0.1117], ["Si", 0.1667, 1.0, 0.1117], ["Si", 0.3333, 0.3333, 0.1117], ["Si", 0.5, 0.6667, 0.1117], ["Si", 0.5, 0.1667, 0.1117], ["Si", 0.6667, 0.5, 0.1117], ["Si", 0.8333, 0.8333, 0.1117], ["Si", 0.6667, 1.0, 0.1117], ["Si", 0.8333, 0.3333, 0.1117], ["Si", 0.0, 0.6667, 0.1117], ["Si", 0.0, 0.1667, 0.1117], ["C", 0.1667, 0.6667, 0.1257], ["C", 0.3333, 0.0, 0.1257], ["C", 0.1667, 0.1667, 0.1257], ["C", 0.3333, 0.5, 0.1257], ["C", 0.5, 0.8333, 0.1257], ["C", 0.5, 0.3333, 0.1257], ["C", 0.6667, 0.6667, 0.1257], ["C", 0.8333, 0.0, 0.1257], ["C", 0.6667, 0.1667, 0.1257], ["C", 0.8333, 0.5, 0.1257], ["C", 0.0, 0.8333, 0.1257], ["C", 0.0, 0.3333, 0.1257], ["Si", 0.1667, 0.6667, 0.1676], ["Si", 0.3333, 0.0, 0.1676], ["Si", 0.1667, 0.1667, 0.1676], ["Si", 0.3333, 0.5, 0.1676], ["Si", 0.5, 0.8333, 0.1676], ["Si", 0.5, 0.3333, 0.1676], ["Si", 0.6667, 0.6667, 0.1676], ["Si", 0.8333, 0.0, 0.1676], ["Si", 0.6667, 0.1667, 0.1676], ["Si", 0.8333, 0.5, 0.1676], ["Si", 0.0, 0.8333, 0.1676], ["Si", 0.0, 0.3333, 0.1676], ["C", 1.0, 0.5, 0.1814], ["C", 0.1667, 0.8333, 0.1814], ["C", 0.0, 0.0, 0.1814], ["C", 0.1667, 0.3333, 0.1814], ["C", 0.3333, 0.6667, 0.1814], ["C", 0.3333, 0.1667, 0.1814], ["C", 0.5, 0.5, 0.1814], ["C", 0.6667, 0.8333, 0.1814], ["C", 0.5, 1.0, 0.1814], ["C", 0.6667, 0.3333, 0.1814], ["C", 0.8333, 0.6667, 0.1814], ["C", 0.8333, 0.1667, 0.1814], ["Si", 1.0, 0.5, 0.2234], ["Si", 0.1667, 0.8333, 0.2234], ["Si", 0.0, 0.0, 0.2234], ["Si", 0.1667, 0.3333, 0.2234], ["Si", 0.3333, 0.6667, 0.2234], ["Si", 0.3333, 0.1667, 0.2234], ["Si", 0.5, 0.5, 0.2234], ["Si", 0.6667, 0.8333, 0.2234], ["Si", 0.5, 1.0, 0.2234], ["Si", 0.6667, 0.3333, 0.2234], ["Si", 0.8333, 0.6667, 0.2234], ["Si", 0.8333, 0.1667, 0.2234], ["C", 0.1667, 0.6667, 0.2374], ["C", 0.3333, 0.0, 0.2374], ["C", 0.1667, 0.1667, 0.2374], ["C", 0.3333, 0.5, 0.2374], ["C", 0.5, 0.8333, 0.2374], ["C", 0.5, 0.3333, 0.2374], ["C", 0.6667, 0.6667, 0.2374], ["C", 0.8333, 0.0, 0.2374], ["C", 0.6667, 0.1667, 0.2374], ["C", 0.8333, 0.5, 0.2374], ["C", 0.0, 0.8333, 0.2374], ["C", 0.0, 0.3333, 0.2374], ["H", 0.1667, 0.6667, 0.2612], ["H", 0.3333, 0.0, 0.2612], ["H", 0.1667, 0.1667, 0.2612], ["H", 0.3333, 0.5, 0.2612], ["H", 0.5, 0.8333, 0.2612], ["H", 0.5, 0.3333, 0.2612], ["H", 0.6667, 0.6667, 0.2612], ["H", 0.8333, 0.0, 0.2612], ["H", 0.6667, 0.1667, 0.2612], ["H", 0.8333, 0.5, 0.2612], ["H", 0.0, 0.8333, 0.2612], ["H", 0.0, 0.3333, 0.2612], ["N", 0.2465, 0.2659, 0.9114], ["Al", 0.6741, 0.4596, 0.8804], ["Si", 0.6279, 0.0995, 0.6795], ["O", 0.4144, 0.1093, 0.7566], ["Al", 0.2846, 0.6434, 0.8809], ["O", 0.2144, 0.4594, 0.8661], ["O", 0.9481, 0.0537, 0.7827], ["O", 0.549, 0.369, 0.6932], ["O", 0.7247, 0.7407, 0.6992], ["N", 0.013, 0.5106, 0.6456], ["O", 0.7121, 0.5745, 0.851], ["O", 0.4922, 0.1407, 0.9144], ["O", 0.3316, 0.6702, 0.9624], ["Al", 0.3696, 0.1939, 0.8955], ["Al", 0.5831, 0.5073, 0.8248], ["Si", 0.5924, 0.6291, 0.7729], ["Al", 0.0706, 0.0027, 0.7187], ["O", 0.1578, 0.3725, 0.8107], ["Si", 0.3653, 0.2414, 0.8273], ["Si", 0.8457, 0.717, 0.7148], ["N", 0.6773, 0.8144, 0.769], ["Si", 0.8811, 0.1749, 0.8919], ["O", 0.2761, 0.9313, 0.7988], ["O", 0.6227, 0.808, 0.9627], ["O", 0.9615, 0.3665, 0.7637], ["O", 0.0916, 0.1272, 0.6889], ["O", 0.9679, 0.8252, 0.9173], ["Al", 0.3404, 0.0316, 0.9426], ["O", 0.9927, 0.4708, 0.8336], ["O", 0.9091, 0.0153, 0.7279], ["Al", 0.0566, 0.3548, 0.8448], ["Al", 0.3513, 0.4271, 0.8868], ["Al", 0.0738, 0.3901, 0.736], ["O", 0.5422, 0.0352, 0.648], ["O", 0.6527, 0.8222, 0.6445], ["O", 0.834, 0.1871, 0.9636], ["N", 0.1569, 0.3194, 0.9638], ["N", 0.5275, 0.3223, 0.8105], ["O", 0.5098, 0.0695, 0.7048], ["Al", 0.5885, 0.1201, 0.8839], ["Al", 0.3283, 0.5292, 0.8257], ["Al", 0.9928, 0.8279, 0.6577], ["N", 0.7051, 0.0823, 0.9077], ["O", 0.2269, 0.0187, 0.9114], ["O", 0.3358, 0.1532, 0.8575], ["Al", 0.6279, 0.8105, 0.6825], ["Si", 0.2679, 0.0478, 0.7778], ["Al", 0.1187, 0.2198, 0.785], ["O", 0.1774, 0.6802, 0.6915], ["O", 0.0021, 0.8404, 0.6967], ["O", 0.4928, 0.0139, 0.9627], ["O", 0.3126, 0.3818, 0.6923], ["Si", 0.5667, 0.8815, 0.7804], ["N", 0.9233, 0.0404, 0.896], ["O", 0.1461, 0.8068, 0.6438], ["O", 0.401, 0.7552, 0.7796], ["Si", 0.6538, 0.3806, 0.7842], ["Si", 0.803, 0.6813, 0.9251], ["O", 0.5182, 0.5004, 0.6433], ["O", 0.8525, 0.1962, 0.6449], ["Al", 0.9785, 0.4767, 0.7935], ["O", 0.4608, 0.7542, 0.6984], ["O", 0.7845, 0.3758, 0.8026], ["O", 0.4848, 0.9876, 0.8593], ["O", 0.3899, 0.4101, 0.8427], ["Si", 0.5188, 0.8702, 0.8449], ["O", 0.786, 0.5411, 0.91], ["Al", 0.9141, 0.1181, 0.6974], ["Si", 0.4611, 0.0101, 0.7386], ["Si", 0.3113, 0.7143, 0.7142], ["Al", 0.7296, 0.9037, 0.8973], ["O", 0.1525, 0.3169, 0.644], ["N", 0.4608, 0.4817, 0.9586], ["O", 0.9799, 0.3236, 0.9107], ["N", 0.1741, 0.8377, 0.9608], ["O", 0.9901, 0.3093, 0.7004], ["O", 0.8339, 0.5637, 0.7112], ["Si", 0.1629, 0.663, 0.6567], ["Si", 0.5159, 0.3595, 0.659], ["O", 0.7421, 0.2759, 0.6874], ["Si", 0.856, 0.922, 0.7606], ["O", 0.4945, 0.5891, 0.8037], ["O", 0.6788, 0.3012, 0.8681], ["O", 0.0094, 0.9836, 0.6421], ["O", 0.1995, 0.6884, 0.9072], ["Al", 0.5028, 0.6541, 0.9397], ["N", 0.879, 0.2134, 0.8551], ["N", 0.329, 0.1765, 0.9628], ["O", 0.1765, 0.3053, 0.7482], ["O", 0.5928, 0.0047, 0.7555], ["O", 0.0229, 0.9909, 0.9633], ["O", 0.5006, 0.5354, 0.7452], ["O", 0.6405, 0.3377, 0.6417], ["O", 0.3236, 0.8478, 0.7331], ["Al", 0.0067, 0.3309, 0.948], ["O", 0.8864, 0.7914, 0.7479], ["O", 0.7225, 0.0169, 0.6886], ["O", 0.6941, 0.5604, 0.7847], ["N", 0.2455, 0.1679, 0.7991], ["O", 0.8465, 0.6771, 0.643], ["O", 0.3118, 0.6821, 0.6426], ["O", 0.6183, 0.8352, 0.8662], ["Al", 0.9144, 0.3499, 0.6682], ["O", 0.0302, 0.5058, 0.9623], ["Si", 0.3037, 0.3142, 0.9483], ["Al", 0.8088, 0.33, 0.8409], ["Al", 0.6927, 0.385, 0.7135], ["Si", 0.0168, 0.8403, 0.9522], ["O", 0.4966, 0.3891, 0.8922], ["Al", 0.089, 0.0663, 0.9102], ["Si", 0.2249, 0.2584, 0.6684], ["O", 0.6611, 0.3428, 0.7504], ["O", 0.6846, 0.7314, 0.916], ["O", 0.673, 0.3086, 0.962], ["O", 0.1066, 0.6468, 0.7861], ["O", 0.6041, 0.943, 0.8136], ["O", 0.1545, 0.0099, 0.7503], ["Al", 0.3358, 0.4403, 0.7286], ["Al", 0.6588, 0.1539, 0.9429], ["N", 0.8547, 0.6925, 0.962], ["Al", 0.1816, 0.6726, 0.9446], ["Al", 0.267, 0.7648, 0.802], ["O", 0.4024, 0.6011, 0.9042], ["N", 0.3468, 0.7109, 0.8394], ["O", 0.2464, 0.5516, 0.7289], ["N", 0.3415, 0.2162, 0.6489]]}, "structure_after_r2scan": {"lattice_angstrom": [[9.228, 5.328, 0.0], [-9.228, 5.328, 0.0], [0.0, 0.0, 45.076]], "sites_fractional": [["Si", 0.999, 0.5001, 0.6076], ["Si", 0.1666, 0.8336, 0.6059], ["Si", 0.0004, 0.9993, 0.6069], ["Si", 0.1647, 0.3325, 0.6079], ["Si", 0.3335, 0.6715, 0.607], ["Si", 0.3323, 0.1754, 0.6102], ["Si", 0.5046, 0.5045, 0.6075], ["Si", 0.6656, 0.8324, 0.6094], ["Si", 0.5102, 0.0084, 0.6113], ["Si", 0.663, 0.3355, 0.6062], ["Si", 0.8327, 0.6666, 0.6074], ["Si", 0.8378, 0.1724, 0.6087], ["C", 0.1658, 0.6678, 0.5928], ["C", 0.3375, 0.0054, 0.5978], ["C", 0.1663, 0.1677, 0.5939], ["C", 0.3341, 0.5025, 0.5954], ["C", 0.5017, 0.8385, 0.5952], ["C", 0.4971, 0.3347, 0.5929], ["C", 0.6682, 0.6696, 0.5937], ["C", 0.8329, 0.0018, 0.5954], ["C", 0.6696, 0.1701, 0.5945], ["C", 0.8326, 0.5, 0.5938], ["C", 0.0012, 0.8335, 0.5928], ["C", 0.0019, 0.3358, 0.5937], ["Si", 0.1659, 0.6664, 0.5515], ["Si", 0.3348, 0.0016, 0.5532], ["Si", 0.167, 0.1669, 0.5522], ["Si", 0.3335, 0.5002, 0.5525], ["Si", 0.5006, 0.835, 0.5528], ["Si", 0.4988, 0.3333, 0.5518], ["Si", 0.6669, 0.6672, 0.5521], ["Si", 0.8329, 0.0003, 0.5528], ["Si", 0.6671, 0.1666, 0.5524], ["Si", 0.8332, 0.4999, 0.552], ["Si", 0.9999, 0.833, 0.5515], ["Si", 0.0002, 0.3335, 0.552], ["C", 0.1667, 0.5, 0.5383], ["C", 0.3333, 0.8333, 0.5383], ["C", 0.1667, 1.0, 0.5383], ["C", 0.3333, 0.3333, 0.5383], ["C", 0.5, 0.6667, 0.5383], ["C", 0.5, 0.1667, 0.5383], ["C", 0.6667, 0.5, 0.5383], ["C", 0.8333, 0.8333, 0.5383], ["C", 0.6667, 1.0, 0.5383], ["C", 0.8333, 0.3333, 0.5383], ["C", 0.0, 0.6667, 0.5383], ["C", 0.0, 0.1667, 0.5383], ["Si", 0.1667, 0.5, 0.4962], ["Si", 0.3333, 0.8333, 0.4962], ["Si", 0.1667, 1.0, 0.4962], ["Si", 0.3333, 0.3333, 0.4962], ["Si", 0.5, 0.6667, 0.4962], ["Si", 0.5, 0.1667, 0.4962], ["Si", 0.6667, 0.5, 0.4962], ["Si", 0.8333, 0.8333, 0.4962], ["Si", 0.6667, 1.0, 0.4962], ["Si", 0.8333, 0.3333, 0.4962], ["Si", 0.0, 0.6667, 0.4962], ["Si", 0.0, 0.1667, 0.4962], ["C", 0.1667, 0.6667, 0.4822], ["C", 0.3333, 0.0, 0.4822], ["C", 0.1667, 0.1667, 0.4822], ["C", 0.3333, 0.5, 0.4822], ["C", 0.5, 0.8333, 0.4822], ["C", 0.5, 0.3333, 0.4822], ["C", 0.6667, 0.6667, 0.4822], ["C", 0.8333, 0.0, 0.4822], ["C", 0.6667, 0.1667, 0.4822], ["C", 0.8333, 0.5, 0.4822], ["C", 0.0, 0.8333, 0.4822], ["C", 0.0, 0.3333, 0.4822], ["Si", 0.1667, 0.6667, 0.4404], ["Si", 0.3333, 0.0, 0.4404], ["Si", 0.1667, 0.1667, 0.4404], ["Si", 0.3333, 0.5, 0.4404], ["Si", 0.5, 0.8333, 0.4404], ["Si", 0.5, 0.3333, 0.4404], ["Si", 0.6667, 0.6667, 0.4404], ["Si", 0.8333, 0.0, 0.4404], ["Si", 0.6667, 0.1667, 0.4404], ["Si", 0.8333, 0.5, 0.4404], ["Si", 0.0, 0.8333, 0.4404], ["Si", 0.0, 0.3333, 0.4404], ["C", 1.0, 0.5, 0.4265], ["C", 0.1667, 0.8333, 0.4265], ["C", 0.0, 0.0, 0.4265], ["C", 0.1667, 0.3333, 0.4265], ["C", 0.3333, 0.6667, 0.4265], ["C", 0.3333, 0.1667, 0.4265], ["C", 0.5, 0.5, 0.4265], ["C", 0.6667, 0.8333, 0.4265], ["C", 0.5, 1.0, 0.4265], ["C", 0.6667, 0.3333, 0.4265], ["C", 0.8333, 0.6667, 0.4265], ["C", 0.8333, 0.1667, 0.4265], ["Si", 1.0, 0.5, 0.3845], ["Si", 0.1667, 0.8333, 0.3845], ["Si", 0.0, 0.0, 0.3845], ["Si", 0.1667, 0.3333, 0.3845], ["Si", 0.3333, 0.6667, 0.3845], ["Si", 0.3333, 0.1667, 0.3845], ["Si", 0.5, 0.5, 0.3845], ["Si", 0.6667, 0.8333, 0.3845], ["Si", 0.5, 1.0, 0.3845], ["Si", 0.6667, 0.3333, 0.3845], ["Si", 0.8333, 0.6667, 0.3845], ["Si", 0.8333, 0.1667, 0.3845], ["C", 0.1667, 0.6667, 0.3705], ["C", 0.3333, 0.0, 0.3705], ["C", 0.1667, 0.1667, 0.3705], ["C", 0.3333, 0.5, 0.3705], ["C", 0.5, 0.8333, 0.3705], ["C", 0.5, 0.3333, 0.3705], ["C", 0.6667, 0.6667, 0.3705], ["C", 0.8333, 0.0, 0.3705], ["C", 0.6667, 0.1667, 0.3705], ["C", 0.8333, 0.5, 0.3705], ["C", 0.0, 0.8333, 0.3705], ["C", 0.0, 0.3333, 0.3705], ["H", 0.1667, 0.6667, 0.3468], ["H", 0.3333, 0.0, 0.3468], ["H", 0.1667, 0.1667, 0.3468], ["H", 0.3333, 0.5, 0.3468], ["H", 0.5, 0.8333, 0.3468], ["H", 0.5, 0.3333, 0.3468], ["H", 0.6667, 0.6667, 0.3468], ["H", 0.8333, 0.0, 0.3468], ["H", 0.6667, 0.1667, 0.3468], ["H", 0.8333, 0.5, 0.3468], ["H", 0.0, 0.8333, 0.3468], ["H", 0.0, 0.3333, 0.3468], ["Si", 0.0016, 0.5, 0.0001], ["Si", 0.1698, 0.8332, 0.0013], ["Si", 0.0041, 0.0012, 0.0005], ["Si", 0.1647, 0.3305, 0.0013], ["Si", 0.3342, 0.6647, 0.9998], ["Si", 0.3335, 0.1684, 0.0004], ["Si", 0.4927, 0.4929, 0.9972], ["Si", 0.6577, 0.8259, 0.998], ["Si", 0.4977, 0.9988, 0.0005], ["Si", 0.6656, 0.3276, 0.9977], ["Si", 0.8299, 0.6644, 0.9995], ["Si", 0.8309, 0.1657, 0.0007], ["C", 0.1674, 0.6655, 0.0139], ["C", 0.3332, 0.0001, 0.0142], ["C", 0.1661, 0.1655, 0.0153], ["C", 0.3322, 0.4991, 0.0142], ["C", 0.4975, 0.8327, 0.0139], ["C", 0.5023, 0.3335, 0.0132], ["C", 0.6619, 0.6618, 0.0125], ["C", 0.8313, 0.9962, 0.0116], ["C", 0.6646, 0.1631, 0.0143], ["C", 0.8325, 0.4975, 0.0123], ["C", 0.0, 0.8314, 0.0142], ["C", 0.9976, 0.3323, 0.0143], ["Si", 0.1669, 0.6663, 0.056], ["Si", 0.3334, 0.0003, 0.056], ["Si", 0.1667, 0.1664, 0.0563], ["Si", 0.3337, 0.5001, 0.0556], ["Si", 0.4996, 0.8332, 0.0557], ["Si", 0.501, 0.3342, 0.0551], ["Si", 0.6649, 0.665, 0.0549], ["Si", 0.8326, 0.9989, 0.055], ["Si", 0.6659, 0.166, 0.0558], ["Si", 0.8326, 0.4991, 0.0551], ["Si", 0.0002, 0.8331, 0.0559], ["Si", 0.9995, 0.3334, 0.056], ["C", 0.1667, 0.5, 0.0697], ["C", 0.3333, 0.8333, 0.0697], ["C", 0.1667, 1.0, 0.0697], ["C", 0.3333, 0.3333, 0.0697], ["C", 0.5, 0.6667, 0.0697], ["C", 0.5, 0.1667, 0.0697], ["C", 0.6667, 0.5, 0.0697], ["C", 0.8333, 0.8333, 0.0697], ["C", 0.6667, 1.0, 0.0697], ["C", 0.8333, 0.3333, 0.0697], ["C", 0.0, 0.6667, 0.0697], ["C", 0.0, 0.1667, 0.0697], ["Si", 0.1667, 0.5, 0.1117], ["Si", 0.3333, 0.8333, 0.1117], ["Si", 0.1667, 1.0, 0.1117], ["Si", 0.3333, 0.3333, 0.1117], ["Si", 0.5, 0.6667, 0.1117], ["Si", 0.5, 0.1667, 0.1117], ["Si", 0.6667, 0.5, 0.1117], ["Si", 0.8333, 0.8333, 0.1117], ["Si", 0.6667, 1.0, 0.1117], ["Si", 0.8333, 0.3333, 0.1117], ["Si", 0.0, 0.6667, 0.1117], ["Si", 0.0, 0.1667, 0.1117], ["C", 0.1667, 0.6667, 0.1257], ["C", 0.3333, 0.0, 0.1257], ["C", 0.1667, 0.1667, 0.1257], ["C", 0.3333, 0.5, 0.1257], ["C", 0.5, 0.8333, 0.1257], ["C", 0.5, 0.3333, 0.1257], ["C", 0.6667, 0.6667, 0.1257], ["C", 0.8333, 0.0, 0.1257], ["C", 0.6667, 0.1667, 0.1257], ["C", 0.8333, 0.5, 0.1257], ["C", 0.0, 0.8333, 0.1257], ["C", 0.0, 0.3333, 0.1257], ["Si", 0.1667, 0.6667, 0.1676], ["Si", 0.3333, 0.0, 0.1676], ["Si", 0.1667, 0.1667, 0.1676], ["Si", 0.3333, 0.5, 0.1676], ["Si", 0.5, 0.8333, 0.1676], ["Si", 0.5, 0.3333, 0.1676], ["Si", 0.6667, 0.6667, 0.1676], ["Si", 0.8333, 0.0, 0.1676], ["Si", 0.6667, 0.1667, 0.1676], ["Si", 0.8333, 0.5, 0.1676], ["Si", 0.0, 0.8333, 0.1676], ["Si", 0.0, 0.3333, 0.1676], ["C", 1.0, 0.5, 0.1814], ["C", 0.1667, 0.8333, 0.1814], ["C", 0.0, 0.0, 0.1814], ["C", 0.1667, 0.3333, 0.1814], ["C", 0.3333, 0.6667, 0.1814], ["C", 0.3333, 0.1667, 0.1814], ["C", 0.5, 0.5, 0.1814], ["C", 0.6667, 0.8333, 0.1814], ["C", 0.5, 1.0, 0.1814], ["C", 0.6667, 0.3333, 0.1814], ["C", 0.8333, 0.6667, 0.1814], ["C", 0.8333, 0.1667, 0.1814], ["Si", 1.0, 0.5, 0.2234], ["Si", 0.1667, 0.8333, 0.2234], ["Si", 0.0, 0.0, 0.2234], ["Si", 0.1667, 0.3333, 0.2234], ["Si", 0.3333, 0.6667, 0.2234], ["Si", 0.3333, 0.1667, 0.2234], ["Si", 0.5, 0.5, 0.2234], ["Si", 0.6667, 0.8333, 0.2234], ["Si", 0.5, 1.0, 0.2234], ["Si", 0.6667, 0.3333, 0.2234], ["Si", 0.8333, 0.6667, 0.2234], ["Si", 0.8333, 0.1667, 0.2234], ["C", 0.1667, 0.6667, 0.2374], ["C", 0.3333, 0.0, 0.2374], ["C", 0.1667, 0.1667, 0.2374], ["C", 0.3333, 0.5, 0.2374], ["C", 0.5, 0.8333, 0.2374], ["C", 0.5, 0.3333, 0.2374], ["C", 0.6667, 0.6667, 0.2374], ["C", 0.8333, 0.0, 0.2374], ["C", 0.6667, 0.1667, 0.2374], ["C", 0.8333, 0.5, 0.2374], ["C", 0.0, 0.8333, 0.2374], ["C", 0.0, 0.3333, 0.2374], ["H", 0.1667, 0.6667, 0.2612], ["H", 0.3333, 0.0, 0.2612], ["H", 0.1667, 0.1667, 0.2612], ["H", 0.3333, 0.5, 0.2612], ["H", 0.5, 0.8333, 0.2612], ["H", 0.5, 0.3333, 0.2612], ["H", 0.6667, 0.6667, 0.2612], ["H", 0.8333, 0.0, 0.2612], ["H", 0.6667, 0.1667, 0.2612], ["H", 0.8333, 0.5, 0.2612], ["H", 0.0, 0.8333, 0.2612], ["H", 0.0, 0.3333, 0.2612], ["N", 0.2466, 0.2609, 0.9114], ["Al", 0.6755, 0.4554, 0.881], ["Si", 0.6297, 0.0975, 0.6795], ["O", 0.4189, 0.1041, 0.7574], ["Al", 0.2832, 0.6363, 0.8809], ["O", 0.2152, 0.4528, 0.8663], ["O", 0.952, 0.0486, 0.783], ["O", 0.5489, 0.366, 0.6935], ["O", 0.7287, 0.7409, 0.6993], ["N", 0.0142, 0.5093, 0.6462], ["O", 0.7137, 0.5695, 0.8514], ["O", 0.4934, 0.137, 0.9147], ["O", 0.3309, 0.6691, 0.9626], ["Al", 0.3708, 0.1898, 0.8959], ["Al", 0.5859, 0.5026, 0.8251], ["Si", 0.5947, 0.6247, 0.7735], ["Al", 0.0752, 0.0012, 0.7189], ["O", 0.1612, 0.365, 0.811], ["Si", 0.3683, 0.2362, 0.8275], ["Si", 0.8491, 0.7156, 0.7149], ["N", 0.6814, 0.8098, 0.77], ["Si", 0.8812, 0.1707, 0.8923], ["O", 0.2771, 0.9228, 0.7988], ["O", 0.6208, 0.8029, 0.963], ["O", 0.9618, 0.3544, 0.7644], ["O", 0.0941, 0.1261, 0.6895], ["O", 0.9689, 0.8228, 0.9173], ["Al", 0.3408, 0.0285, 0.943], ["O", 0.9964, 0.4663, 0.8335], ["O", 0.9122, 0.0118, 0.7283], ["Al", 0.0577, 0.348, 0.8447], ["Al", 0.3535, 0.4229, 0.887], ["Al", 0.0758, 0.3846, 0.7366], ["O", 0.5417, 0.0325, 0.6482], ["O", 0.6529, 0.8206, 0.6447], ["O", 0.833, 0.1855, 0.9638], ["N", 0.1562, 0.3164, 0.9638], ["N", 0.5301, 0.3182, 0.8107], ["O", 0.5122, 0.0654, 0.7051], ["Al", 0.5895, 0.1157, 0.8839], ["Al", 0.33, 0.5226, 0.826], ["Al", 0.9923, 0.8269, 0.6578], ["N", 0.7049, 0.0777, 0.9083], ["O", 0.2278, 0.0146, 0.912], ["O", 0.3396, 0.1494, 0.8579], ["Al", 0.6293, 0.808, 0.6826], ["Si", 0.2705, 0.0409, 0.7781], ["Al", 0.1225, 0.2139, 0.7852], ["O", 0.1798, 0.6787, 0.6919], ["O", 0.005, 0.8384, 0.6968], ["O", 0.4924, 0.0121, 0.9631], ["O", 0.3138, 0.3811, 0.6922], ["Si", 0.5704, 0.8772, 0.7808], ["N", 0.9227, 0.0364, 0.8967], ["O", 0.1463, 0.806, 0.6443], ["O", 0.4054, 0.7499, 0.7798], ["Si", 0.6564, 0.3769, 0.7845], ["Si", 0.8042, 0.6783, 0.9253], ["O", 0.5204, 0.4997, 0.6437], ["O", 0.8501, 0.1954, 0.6449], ["Al", 0.9799, 0.4692, 0.7933], ["O", 0.4631, 0.7497, 0.699], ["O", 0.7869, 0.3721, 0.8029], ["O", 0.4847, 0.9809, 0.8599], ["O", 0.3933, 0.405, 0.8432], ["Si", 0.5187, 0.864, 0.8452], ["O", 0.7881, 0.5379, 0.9104], ["Al", 0.9156, 0.1146, 0.6979], ["Si", 0.465, 0.0057, 0.739], ["Si", 0.3133, 0.7103, 0.7146], ["Al", 0.73, 0.8998, 0.8977], ["O", 0.1506, 0.3138, 0.6444], ["N", 0.4593, 0.4776, 0.959], ["O", 0.9785, 0.3199, 0.911], ["N", 0.1737, 0.8346, 0.9612], ["O", 0.99, 0.3053, 0.7008], ["O", 0.8357, 0.5614, 0.7113], ["Si", 0.1634, 0.6618, 0.657], ["Si", 0.5161, 0.3577, 0.6592], ["O", 0.7427, 0.2737, 0.6878], ["Si", 0.859, 0.9175, 0.761], ["O", 0.4968, 0.5844, 0.8043], ["O", 0.6815, 0.2978, 0.8685], ["O", 0.0098, 0.983, 0.6425], ["O", 0.1973, 0.6803, 0.9073], ["Al", 0.5013, 0.6498, 0.9401], ["N", 0.8796, 0.21, 0.8557], ["N", 0.3277, 0.1732, 0.963], ["O", 0.1809, 0.3018, 0.7485], ["O", 0.5971, 0.0001, 0.7558], ["O", 0.0218, 0.9874, 0.9636], ["O", 0.5021, 0.5309, 0.7458], ["O", 0.6401, 0.3352, 0.642], ["O", 0.327, 0.8436, 0.7338], ["Al", 0.0055, 0.3273, 0.9482], ["O", 0.8892, 0.7871, 0.7481], ["O", 0.7244, 0.0147, 0.6887], ["O", 0.6966, 0.5566, 0.7855], ["N", 0.2472, 0.1599, 0.7996], ["O", 0.8468, 0.6765, 0.6432], ["O", 0.3126, 0.6828, 0.6429], ["O", 0.6175, 0.8296, 0.8669], ["Al", 0.9151, 0.3476, 0.6685], ["O", 0.0302, 0.503, 0.9627], ["Si", 0.3025, 0.3103, 0.9483], ["Al", 0.812, 0.3276, 0.8413], ["Al", 0.6932, 0.3827, 0.7137], ["Si", 0.0175, 0.8383, 0.9523], ["O", 0.4988, 0.3853, 0.8932], ["Al", 0.0888, 0.0603, 0.9098], ["Si", 0.2255, 0.2569, 0.6685], ["O", 0.6642, 0.3405, 0.7506], ["O", 0.6853, 0.7274, 0.9164], ["O", 0.6718, 0.3063, 0.9623], ["O", 0.1108, 0.6369, 0.785], ["O", 0.6056, 0.9381, 0.8142], ["O", 0.1587, 0.0052, 0.7503], ["Al", 0.3385, 0.4373, 0.7287], ["Al", 0.6575, 0.1524, 0.943], ["N", 0.8555, 0.6909, 0.9621], ["Al", 0.1804, 0.6689, 0.9447], ["Al", 0.2687, 0.7567, 0.8015], ["O", 0.4022, 0.5963, 0.9044], ["N", 0.3481, 0.7044, 0.8397], ["O", 0.2476, 0.5474, 0.7293], ["N", 0.3419, 0.216, 0.6489]]}, "definitions": "The barrier for holes is the channel's valence edge less the insulator's, and that for electrons is the insulator's conduction edge less the channel's. By our own rule, the glass's valence edge passes over one filled level for every 20 anions, which in oxides usually puts it 0.2 to 0.7 eV under the highest, and with nitrogen can put it further. Its conduction edge passes over up to as many empty levels that are spread over fewer than ten atoms.", "run_times": ["r²SCAN and HSE06 on the channel's crystal (8 atoms): 8 s on 16 vCPUs (Intel Xeon).", "melt, quench and vibrations of the glass with PET-MAD, 6 runs (122 atoms): 1,473 to 1,569 s each on 4 vCPUs (Intel Xeon).", "r²SCAN relaxation of the glass in the DFT code, 6 runs (122 atoms): 117 to 403 s each on 16 vCPUs (AMD EPYC, Intel Xeon).", "levels of the glass in the DFT code, once with HSE06 and twice with dielectric-dependent PBE0, 6 runs (122 atoms): 204 to 504 s each on 16 vCPUs (Intel Xeon).", "melt and quench of the insulator on the channel with PET-MAD, 10 runs (294 atoms): 1,216 to 2,300 s each on 16 vCPUs (AMD EPYC, Intel Xeon).", "r²SCAN relaxation of the stack in the DFT code, 10 runs (390 atoms): 156 to 381 s each on 16 vCPUs (AMD EPYC, Intel Xeon)."]}